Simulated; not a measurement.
{"formula": "Zn3P2S8", "space_group": "P-4n2", "property": "lattice thermal conductivity", "of": {"temperature_K": 600}, "method": {"name": "the phonons' Boltzmann equation with three-phonon, four-phonon and isotope scattering, and wave-like tunnelling between branches, on forces from r²SCAN", "program": "The DFT code, phono3py 4.13 and FourPhonon 1.3, with our own scripts for the force constants", "known_error": "In our test of r²SCAN near 300 K on 7 crystals with such strongly damped phonons, it was typically a factor of 1.4 from the measured value, and mostly too low."}, "notes": ["The conductivity is a mean over directions, for the perfect lattice as it is at 0 K, whether or not that survives to this temperature.", "The force constants were fitted to the forces in 54 randomly displaced supercells, with Born charges found by perturbation theory with r²SCAN.", "The strongest bonds set the cubic forces' share, which says little of a loosely held atom.", "The carriers' medians are weighted by the heat that each mode carries, and that of the free path needn't be the product of the other two. These medians follow whichever modes still carry the heat, so more scattering can raise them.", "Branches are counted from the lowest at each wavevector.", "The phonons' mesh has 245 wavevectors, and a listed mode's share of the heat is that of all its equivalent wavevectors together. The modes nearest Γ also stand for the longer waves that the mesh misses, so their shares, and those of the lowest frequencies, depend on the mesh. The four-phonon rates are sampled at random, so the lifetime and share of a mode that is scattered mostly that way can be far off.", "Tunnelling between branches is in the conductivity, and is left out of the shares of the heat and of the medians.", "The grains' walls are taken to scatter every phonon. The values by axis within one grain have the bulk crystal's tunnelling.", "An element's sites are numbered in the order in which the structure lists them.", "Wavevectors q are in the reciprocal axes of the conventional cell.", "The remaining notes are on the crystal's structure and ground state.", "The gap in r²SCAN is typically 20 to 30% too narrow, by our tests."], "caution": "Some of these results are doubtful; see the notes after them.", "values": {"conductivity_W_per_m_K": 2.1, "conductivity_by_axis_W_per_m_K": {"a": 1.9, "b": 1.9, "c": 2.6}, "isotopically_pure_conductivity_W_per_m_K": 2.1, "conductivity_in_100_nm_grains_W_per_m_K": 1.5, "conductivity_by_axis_within_one_100_nm_grain_W_per_m_K": {"a": 1.3, "b": 1.3, "c": 1.8}, "frequency_below_which_heat_is_carried_in_100_nm_grains_cm-1": {"50%": 46, "90%": 72}, "percent_of_heat_by_the_lowest_three_branches_in_100_nm_grains": 81, "lattice_thermal_diffusivity_mm2_per_s": 1.2, "isochoric_heat_capacity_MJ_per_m3_K": 1.85, "heat_carriers": {"median_free_path_nm": 40, "median_speed_km_per_s": 2.8, "median_lifetime_ps": 12, "percent_of_heat_capacity_that_carries_half_the_heat": 0.48}, "frequency_below_which_heat_is_carried_cm-1": {"50%": 39, "90%": 69}, "percent_of_heat_by_frequency_cm-1": {"0 to 20": 9, "20 to 30": 21, "30 to 40": 22, "40 to 50": 19, "50 to 60": 15, "60 to 70": 7, "70 to 80": 4, "over 80": 5}, "percent_of_heat_by_branch": {"1": 36, "2": 24, "3": 28, "4": 3, "5": 2, "6": 2, "7 to 78": 6}, "modes_that_carry_the_most_heat": [{"branch": 3, "at": "q = (1/7, 0, 1/5)", "equivalent_wavevectors": 8, "frequency_cm-1": 48, "speed_km_per_s": 4.6, "lifetime_ps": 12, "percent_of_heat": 5.4}, {"branch": 3, "at": "q = (1/7, 0, 0)", "equivalent_wavevectors": 4, "frequency_cm-1": 26, "speed_km_per_s": 4.2, "lifetime_ps": 29, "percent_of_heat": 5.4}, {"branch": 3, "at": "q = (0, 0, 1/5)", "equivalent_wavevectors": 2, "frequency_cm-1": 33, "speed_km_per_s": 4.4, "lifetime_ps": 35, "percent_of_heat": 4.6}, {"branch": 1, "at": "q = (1/7, 0, 1/5)", "equivalent_wavevectors": 8, "frequency_cm-1": 19, "speed_km_per_s": 2.3, "lifetime_ps": 40, "percent_of_heat": 4.4}, {"branch": 1, "at": "q = (1/7, 0, 0)", "equivalent_wavevectors": 4, "frequency_cm-1": 17, "speed_km_per_s": 2.7, "lifetime_ps": 55, "percent_of_heat": 4.2}, {"branch": 3, "at": "q = (1/7, 1/7, 1/5)", "equivalent_wavevectors": 8, "frequency_cm-1": 56, "speed_km_per_s": 4.4, "lifetime_ps": 10, "percent_of_heat": 3.5}, {"branch": 2, "at": "q = (1/7, 0, 0)", "equivalent_wavevectors": 4, "frequency_cm-1": 21, "speed_km_per_s": 3.4, "lifetime_ps": 28, "percent_of_heat": 3.3}, {"branch": 2, "at": "q = (1/7, 0, 1/5)", "equivalent_wavevectors": 8, "frequency_cm-1": 29, "speed_km_per_s": 2.9, "lifetime_ps": 18, "percent_of_heat": 3.2}], "heat_capacity_weighted_anharmonic_linewidth_percent_of_frequency": 4.4, "cubic_forces_at_classical_thermal_displacements_percent_of_harmonic": 23, "four_phonon_percent_of_heat_carrying_phonons_scattering": 18, "tunnelling_percent_of_conductivity": 11}, "structure": {"cell": {"a": 7.833, "c": 9.096}, "sites": [["Zn", "2a", 0, 0, 0], ["Zn", "4h", 0, 0.5, 0.0154], ["P", "4f", 0.2423, 0.2577, 0.25], ["S", "8i", 0.0235, 0.7485, 0.8622], ["S", "8i", 0.0312, 0.237, 0.3749]], "relaxed_in": "r²SCAN", "starting_structure": "a measured one from the Crystallography Open Database"}, "ground_state": {"method": "r²SCAN", "program": "dft", "energy_above_hull_meV_per_atom": 0, "magnetic_order": "none"}, "notes_on_the_results": {"notes": ["The conductivity would be 23% higher without four-phonon scattering, and unchanged in the relaxation-time approximation.", "Our own correction for the longest sound waves, which phono3py's mesh samples poorly, gives 16% of the conductivity.", "Tunnelling isn't calculated again for the mean values without four-phonon scattering, with one isotope of each element and in grains, but is held at 0.23 W/(m K).", "By the fitted force constants, the lowest optical mode at Γ is 70 cm⁻¹, moving the atoms mostly perpendicular to c, with 69% of its kinetic energy on Zn (54% on Zn2 and 15% on Zn1) and 30% on S (18% on S2 and 12% on S1); and the lowest mode of the waves that double the cell, at R, is 48 cm⁻¹, with 46% of its kinetic energy on S (23% on S2 and 23% on S1) and 45% on Zn (28% on Zn2 and 17% on Zn1).", "At 600 K its phonons are strongly damped. Heat then also shifts their frequencies, which is left out, and can change the value by a third or more.", "A separate calculation of its harmonic spectrum, by frozen waves, found no imaginary mode at its own wavevectors."]}, "run_times": {"this_property": ["Drawing of randomly displaced supercells: 2 s on 4 vCPUs (Intel Xeon).", "r²SCAN single point, 58 runs: from 12 s (104 atoms, 2 k-points) to 60 s (78 atoms, 12 k-points) on 16 vCPUs, summing to 22 min.", "r²SCAN DFPT permittivity and Born charges with their ground state (26 atoms, 36 k-points, further k-points of its own for the field's response): 21 s on 16 vCPUs (AMD EPYC).", "phono3py and FourPhonon, phonon Boltzmann transport with three-phonon scattering and randomly sampled four-phonon processes, after a fit of force constants to given forces (26 atoms, 245 three-phonon q-points): 3.7 min on 16 vCPUs (Intel Xeon).", "Together these used 7.0 vCPU-hours."]}}